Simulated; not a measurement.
{"formula": "Ba2Ag(BO3)2", "space_group": "C2/m", "property": "infrared spectrum", "method": {"name": "r²SCAN, from the harmonic vibrations at Γ and the Born charges, with those charges from Berry phases, and with the electronic permittivity in HSE06", "program": "dft", "known_error": "In our tests of r²SCAN on 200 measured infrared and Raman lines of 41 crystals, half of the frequencies were within 1.6% and nine in ten within 7%, soft ones worst, but no intensity was compared with a measurement; none of those tests was on a magnet."}, "notes": ["In our tests HSE06's electronic permittivity was 5% below the measured one in MnO, and 7 to 25% below PBEsol+U's in four oxides.", "By symmetry, the optical modes are 9Ag + 6Bg, seen in Raman spectra alone; and 6Au + 9Bu, seen in infrared spectra alone.", "Only a few kinds of bond are examined in naming a mode's motion, so it may also stretch others.", "The magnetic order has less symmetry than the atoms, and the modes are averaged over its domains, so any splitting that it causes is left out.", "The lines are at their harmonic, transverse frequencies. Stability away from Γ wasn't calculated. Intensities are areas, averaged over directions and for a mole of the formula as it's written. A relative one has the largest as 100, and is null where symmetry forbids the line. Brackets give the direction of the field that is absorbed. Only the main shares of the kinetic energy are given.", "The remaining notes are on the crystal's structure and ground state.", "r²SCAN can choose the wrong magnetic order, or give one to a crystal that really has none."], "caution": "The crystal's structure or ground state is in some doubt; see the notes after the results.", "structure": {"cell": {"a": 10.589, "b": 5.175, "c": 6.362, "beta": 115.41}, "sites": [["Ag", "2a", 0, 0, 0], ["Ba", "4i", 0.1963, 0, 0.7003], ["B", "4i", 0.4809, 0, 0.2366], ["O", "4i", 0.3404, 0, 0.1605], ["O", "8j", 0.0594, 0.2729, 0.2813]], "relaxed_in": "r²SCAN", "starting_structure": "a calculated one from the Alexandria database"}, "values": {"infrared_active_lines": 15, "strongest_line_cm-1": 1131, "its_intensity_km_per_mol": 4643, "total_intensity_km_per_mol": 9270, "highest_polar_longitudinal_frequency_cm-1": 1382, "lines": [{"frequency_cm-1": 83, "symmetry": "Ag", "relative_intensity": null, "raman_active": true, "kinetic_energy": "Ba 70%, O 25%"}, {"frequency_cm-1": 99, "symmetry": "Bg", "relative_intensity": null, "raman_active": true, "kinetic_energy": "Ba 98%"}, {"frequency_cm-1": 105, "symmetry": "Au (∥ b)", "relative_intensity": 1, "raman_active": false, "kinetic_energy": "Ag 45%, Ba 38%, O 15%"}, {"frequency_cm-1": 113, "symmetry": "Bu (⊥ b)", "relative_intensity": 0, "raman_active": false, "kinetic_energy": "Ag 72%, Ba 27%"}, {"frequency_cm-1": 120, "symmetry": "Ag", "relative_intensity": null, "raman_active": true, "kinetic_energy": "Ba 97%"}, {"frequency_cm-1": 127, "symmetry": "Bu (⊥ b)", "relative_intensity": 4, "raman_active": false, "kinetic_energy": "Ba 43%, Ag 34%, O 19%"}, {"frequency_cm-1": 134, "symmetry": "Bg", "relative_intensity": null, "raman_active": true, "kinetic_energy": "O 97%", "motion": "turns BO₃ groups"}, {"frequency_cm-1": 153, "symmetry": "Ag", "relative_intensity": null, "raman_active": true, "kinetic_energy": "O 58%, Ba 31%", "motion": "shifts BO₃ groups"}, {"frequency_cm-1": 169, "symmetry": "Bu (⊥ b)", "relative_intensity": 9, "raman_active": false, "kinetic_energy": "O 59%, Ba 16%, Ag 15%", "motion": "shifts BO₃ groups"}, {"frequency_cm-1": 171, "symmetry": "Au (∥ b)", "relative_intensity": 2, "raman_active": false, "kinetic_energy": "O 95%", "motion": "turns BO₃ groups"}, {"frequency_cm-1": 196, "symmetry": "Bg", "relative_intensity": null, "raman_active": true, "kinetic_energy": "O 87%", "motion": "shifts BO₃ groups"}, {"frequency_cm-1": 220, "symmetry": "Ag", "relative_intensity": null, "raman_active": true, "kinetic_energy": "O 92%", "motion": "turns BO₃ groups"}, {"frequency_cm-1": 220, "symmetry": "Au (∥ b)", "relative_intensity": 6, "raman_active": false, "kinetic_energy": "O 76%"}, {"frequency_cm-1": 243, "symmetry": "Bu (⊥ b)", "relative_intensity": 8, "raman_active": false, "kinetic_energy": "O 73%"}, {"frequency_cm-1": 276, "symmetry": "Bg", "relative_intensity": null, "raman_active": true, "kinetic_energy": "O 97%", "motion": "turns BO₃ groups"}, {"frequency_cm-1": 297, "symmetry": "Ag", "relative_intensity": null, "raman_active": true, "kinetic_energy": "O 84%, B 16%", "motion": "shifts BO₃ groups"}, {"frequency_cm-1": 319, "symmetry": "Bu (⊥ b)", "relative_intensity": 3, "raman_active": false, "kinetic_energy": "O 73%, Ag 21%"}, {"frequency_cm-1": 376, "symmetry": "Au (∥ b)", "relative_intensity": 9, "raman_active": false, "kinetic_energy": "O 81%, Ag 17%", "motion": "turns BO₃ groups"}, {"frequency_cm-1": 560, "symmetry": "Bg", "relative_intensity": null, "raman_active": true, "kinetic_energy": "O 91%", "motion": "bends BO₃ groups"}, {"frequency_cm-1": 562, "symmetry": "Ag", "relative_intensity": null, "raman_active": true, "kinetic_energy": "O 91%", "motion": "bends BO₃ groups"}, {"frequency_cm-1": 574, "symmetry": "Au (∥ b)", "relative_intensity": 2, "raman_active": false, "kinetic_energy": "O 89%", "motion": "bends BO₃ groups"}, {"frequency_cm-1": 582, "symmetry": "Bu (⊥ b)", "relative_intensity": 1, "raman_active": false, "kinetic_energy": "O 88%", "motion": "bends BO₃ groups"}, {"frequency_cm-1": 717, "symmetry": "Bu (⊥ b)", "relative_intensity": 6, "raman_active": false, "kinetic_energy": "B 76%, O 23%", "motion": "bends BO₃ groups"}, {"frequency_cm-1": 759, "symmetry": "Ag", "relative_intensity": null, "raman_active": true, "kinetic_energy": "B 78%, O 22%", "motion": "bends BO₃ groups"}, {"frequency_cm-1": 908, "symmetry": "Ag", "relative_intensity": null, "raman_active": true, "kinetic_energy": "O 99%", "motion": "stretches B–O symmetrically"}, {"frequency_cm-1": 910, "symmetry": "Bu (⊥ b)", "relative_intensity": 0, "raman_active": false, "kinetic_energy": "O 99%", "motion": "stretches B–O symmetrically"}, {"frequency_cm-1": 1131, "symmetry": "Au (∥ b)", "relative_intensity": 100, "raman_active": false, "kinetic_energy": "B 75%, O 25%", "motion": "stretches B–O antisymmetrically"}, {"frequency_cm-1": 1131, "symmetry": "Bg", "relative_intensity": null, "raman_active": true, "kinetic_energy": "B 75%, O 25%", "motion": "stretches B–O antisymmetrically"}, {"frequency_cm-1": 1292, "symmetry": "Bu (⊥ b)", "relative_intensity": 49, "raman_active": false, "kinetic_energy": "B 74%, O 26%", "motion": "stretches B–O antisymmetrically"}, {"frequency_cm-1": 1316, "symmetry": "Ag", "relative_intensity": null, "raman_active": true, "kinetic_energy": "B 73%, O 27%", "motion": "stretches B–O antisymmetrically"}]}, "ground_state": {"method": "r²SCAN", "program": "dft", "energy_above_hull_meV_per_atom": 0, "magnetic_order": "antiferromagnetic"}, "notes_on_the_results": {"notes": ["The Born charges, as means over directions and each element's atoms, are 1.66 for Ag, 2.73 for Ba, 2.29 for B and −1.95 for O. A line's dipole needn't follow from the mean Born charges, since their principal values run from 0.69 to 2.37 for Ag, from 0.25 to 3.97 for B and from −2.99 to −1.32 for O.", "The remaining notes are on the crystal's structure and ground state.", "Without a U, the gap in r²SCAN of a compound with moments on an open d shell can be several times too narrow."]}, "run_times": {"this_property": ["r²SCAN finite-difference Γ-point phonons with their ground state (22 atoms, 140 k-points, spin-polarised): 63 min on 16 vCPUs (AMD EPYC).", "r²SCAN single point with Berry-phase polarisation, 34 runs (22 atoms, 210 k-points, spin-polarised): 24 to 92 s each on 16 vCPUs (AMD EPYC), summing to 36 min.", "HSE06 single point (22 atoms, 36 k-points, spin-polarised): 45 s on 16 vCPUs (AMD EPYC).", "HSE06 DFPT permittivity and Born charges with their ground state (22 atoms, 36 k-points, further k-points of its own for the field's response, spin-polarised): 12 min on 32 vCPUs (AMD EPYC).", "Together these used 33 vCPU-hours."]}}